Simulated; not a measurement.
{"formula": "SnGeF6", "space_group": "Fm-3m", "property": "phonon spectrum", "method": {"name": "harmonic phonons by finite displacements in r²SCAN", "program": "Our DFT code for the forces and phonopy 4.13 for the interpolation, with our own scripts for the force constants and sums", "known_error": "In our tests of r²SCAN, 11 of 136 crystals with a measured structure had an imaginary mode, and in 7 crystals whose lowest mode was at 20i to 73i cm⁻¹, VASP's lay within 9 cm⁻¹ of it."}, "notes": ["The force constants are from frozen waves at 8 distinct wavevectors, on a superlattice that is at least 23 Å across.", "The LO–TO splitting is from Born charges and ε∞ found by perturbation theory in our DFT code with r²SCAN.", "The optical frequencies at Γ are without the shift of the longitudinal modes.", "The zone's boundary is listed only where a wave doubles the cell.", "The dispersion's lines are in the reciprocal axes of the conventional cell, and run from Γ up to the wave that doubles the primitive cell. A point with * is interpolated, which is least sure for the lowest branches, and can make a real mode imaginary. At ζ = 0 the longitudinal modes have their shift for that direction.", "A negative frequency is an imaginary one.", "The values leave out spin–orbit coupling.", "The remaining notes are on the crystal's structure and ground state.", "The gap of a halide in r²SCAN is typically 25 to 35% too narrow, by our tests."], "caution": "Some of these results are doubtful; see the notes after them.", "values": {"has_imaginary_modes": true, "most_imaginary_frequency_cm-1": -62, "most_imaginary_at": "X", "highest_frequency_cm-1": 648, "optical_frequencies_at_gamma_cm-1": [-42, -42, -42, 100, 100, 100, 180, 180, 180, 289, 289, 289, 319, 319, 319, 450, 450, 527, 527, 527, 622], "highest_longitudinal_frequency_at_gamma_cm-1": 640, "frequencies_at_zone_boundary_cm-1": {"X": [-62, -41, -22, -22, 27, 27, 80, 82, 82, 180, 180, 183, 282, 282, 291, 330, 330, 349, 450, 528, 528, 530, 541, 616], "L": [-48, -48, -29, 84, 84, 91, 91, 118, 141, 178, 185, 185, 285, 285, 287, 319, 319, 341, 387, 387, 562, 562, 610, 648]}, "dispersion_cm-1": {"(ζ, 0, 0)": {"ζ = 0": [-42, -42, -42, 0, 0, 0, 100, 100, 180, 180, 180, 181, 289, 289, 289, 319, 319, 327, 450, 450, 527, 527, 622, 640], "ζ = 1/4*": [-42, -42, -42, 14, 14, 55, 100, 100, 170, 181, 181, 181, 287, 287, 289, 322, 322, 326, 444, 450, 528, 528, 620, 642], "ζ = 1/2": [-42, -39, -39, 19, 19, 78, 94, 94, 137, 181, 181, 182, 285, 285, 290, 325, 325, 332, 450, 450, 527, 527, 617, 626], "ζ = 3/4*": [-41, -31, -31, 21, 24, 24, 85, 85, 99, 181, 181, 182, 283, 283, 291, 328, 328, 344, 451, 482, 527, 527, 589, 616], "ζ = 1": [-62, -41, -22, -22, 27, 27, 80, 82, 82, 180, 180, 183, 282, 282, 291, 330, 330, 349, 450, 528, 528, 530, 541, 616]}, "(ζ, ζ, 0)": {"ζ = 0": [-42, -42, -42, 0, 0, 0, 100, 100, 180, 180, 180, 181, 289, 289, 289, 319, 319, 327, 450, 450, 527, 527, 622, 640], "ζ = 1/4*": [-46, -42, -38, 19, 50, 64, 99, 100, 169, 180, 181, 182, 287, 287, 288, 317, 325, 330, 417, 447, 528, 547, 617, 643], "ζ = 1/2": [-52, -43, -26, 26, 78, 89, 94, 100, 135, 180, 182, 184, 285, 285, 285, 319, 333, 335, 387, 452, 528, 562, 613, 634], "ζ = 3/4*": [-58, -45, 18, 29, 54, 67, 81, 85, 106, 180, 183, 183, 283, 283, 288, 326, 333, 343, 416, 476, 530, 549, 597, 616], "ζ = 1": [-62, -41, -22, -22, 27, 27, 80, 82, 82, 180, 180, 183, 282, 282, 291, 330, 330, 349, 450, 528, 528, 530, 541, 616]}, "(ζ, ζ, ζ)": {"ζ = 0": [-42, -42, -42, 0, 0, 0, 100, 100, 180, 180, 180, 181, 289, 289, 289, 319, 319, 327, 450, 450, 527, 527, 622, 640], "ζ = 1/8*": [-43, -43, -40, 28, 28, 38, 100, 100, 177, 180, 181, 181, 288, 288, 289, 319, 319, 329, 439, 439, 534, 534, 619, 642], "ζ = 1/4": [-45, -45, -36, 53, 53, 71, 99, 99, 168, 179, 182, 182, 287, 287, 288, 319, 319, 334, 416, 416, 548, 548, 615, 645], "ζ = 3/8*": [-47, -47, -31, 73, 73, 96, 96, 100, 154, 179, 184, 184, 285, 285, 287, 319, 319, 339, 395, 395, 559, 559, 612, 647], "ζ = 1/2": [-48, -48, -29, 84, 84, 91, 91, 118, 141, 178, 185, 185, 285, 285, 287, 319, 319, 341, 387, 387, 562, 562, 610, 648]}}, "density_of_states": {"bin_width_cm-1": 40, "percent_of_modes": [5, 6, 13, 2, 13, 0, 0, 14, 11, 1, 4, 2, 1, 8, 1, 7, 1], "percent_imaginary": 12.0}, "mean_frequency_cm-1": null, "zero_point_energy_meV_per_atom": null, "vibrational_entropy_J_per_K_mol_atoms": null, "isochoric_heat_capacity_J_per_K_mol_atoms": null}, "structure": {"cell": {"a": 8.378}, "sites": [["Sn", "4a", 0, 0, 0], ["Ge", "4b", 0.5, 0.5, 0.5], ["F", "24e", 0.2845, 0, 0]], "relaxed_in": "r²SCAN", "starting_structure": "a calculated one, made by putting other elements into a structure from the Materials Project or the Crystallography Open Database and relaxing it with the learned potential PET-OMat"}, "ground_state": {"method": "r²SCAN", "program": "our DFT code", "energy_above_hull_meV_per_atom": 51, "magnetic_order": "none"}, "notes_on_the_results": {"notes": ["There are imaginary modes at 8 of the 8 wavevectors that were calculated. The lowest calculated mode is 62i cm⁻¹ at X. It has 73% of its kinetic energy on F and 27% on Ge, and moves the atoms mostly along the wavevector. F moves furthest. So the crystal would distort at 0 K, unless zero-point motion prevents it. Heat can make such a structure stable, which harmonic phonons can't show.", "The sums over the modes don't count as values, since they need every mode to be real. With every imaginary mode, which is 12.0% of all, taken as a real one of the same size, the sums over the zone give a mean frequency of 257 cm⁻¹, a zero-point energy of 47.8 meV per atom, and at 298 K an entropy of 31.5 and a heat capacity of 21.1 J/(K·mol of atoms). The lowest gap in the spectrum runs from 185 to 282 cm⁻¹.", "The remaining notes are on the crystal's structure and ground state.", "The crystal lies 51 meV per atom above another structure of this formula, one from Alexandria in space group C2/c."]}, "run_times": {"this_property": ["Our DFT code, r²SCAN single point, 12 runs: from 6 s (8 atoms, 4×4×4 k-mesh) to 17 s (16 atoms, 32 k-points) on 4 vCPUs (AMD EPYC), summing to 2.6 min.", "Our DFT code, r²SCAN single point, 20 runs (32 atoms, 16 k-points): 8 to 13 s each on 16 vCPUs (AMD EPYC), summing to 3.6 min.", "Our DFT code, r²SCAN DFPT permittivity and Born charges with their ground state (8 atoms, 4×4×4 k-mesh, further k-points of its own for the field's response): 12 s on 4 vCPUs (AMD EPYC).", "phonopy, phonon spectrum and thermal properties from given force constants (8 atoms): 3 s on 4 vCPUs (AMD EPYC).", "phonopy, phonon density of states from given force constants (8 atoms): 3 s on 4 vCPUs (AMD EPYC).", "phonopy, phonon dispersion from given force constants (8 atoms): 2 s on 4 vCPUs (AMD EPYC).", "Together these used 69 vCPU-minutes."]}}